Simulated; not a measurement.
{"formula": "YOs2", "space_group": "P6_3/mmc", "property": "relaxed structure and ground state", "method": {"name": "PBE", "program": "dft", "in_general": "The crystal is relaxed with density functional theory in a plane-wave PAW code, using PBE, a GGA functional, with spin. DFT starts from a learned potential's guess (PET-MAD or PET-OMat) where that lies near the starting structure, and from the starting structure too where the guess goes far. A few collinear magnetic orders are tried wherever a moment survives, and the relaxation keeps the starting symmetry unless such an order lowers it. All this is at 0 K, for perfectly ordered crystals, without zero-point energy, spin–orbit coupling, a Hubbard U or long-range dispersion forces."}, "values": {"volume_Å3_per_atom": 18.11, "density_g_per_cm3": 14.35, "formation_energy_eV_per_atom": -0.298, "band_gap_eV": 0.0, "magnetic_order": "none"}, "structure": {"cell": {"a": 5.316, "c": 8.878}, "sites": [["Y", "4f", "1/3", "2/3", 0.0656], ["Os", "2a", 0, 0, 0], ["Os", "6h", 0.8285, 0.657, 0.25]], "relaxed_in": "PBE", "starting_structure": "a calculated one from the Materials Project", "before_relaxation": {"space_group": "P6_3/mmc", "cell": {"a": 5.278, "c": 8.931}, "sites": [["Y", "4f", "1/3", "2/3", 0.0657], ["Os", "2a", 0, 0, 0], ["Os", "6h", 0.8288, 0.6576, 0.25]]}}, "notes_on_the_results": {"notes": ["Relaxed YOs₂: space group P6_3/mmc, 12 atoms in the primitive cell, 18.11 Å³ per atom, 14.35 g/cm³", "Neighbours: Y has 12 Os (9 at 3.12 and 3 at 3.17 Å) and 4 Y (1 at 3.27 and 3 at 3.28 Å). Os1 has 6 Os at 2.72 Å and 6 Y at 3.12 Å [icosahedron]. Os2 has 6 Os (2 at 2.58, 2 at 2.72 and 2 at 2.74 Å) and 6 Y (4 at 3.12 and 2 at 3.17 Å) [icosahedron].", "Formation energy: −0.298 eV per atom, from hcp Y (space group P6_3/mmc) and hcp Os (space group P6_3/mmc).", "Magnetism: no moments. No lower state came from starting with parallel or opposed spins.", "Band gap (PBE): none, so it is a metal. The density of states at the Fermi level, averaged over about 0.1 eV, is 1.10 per eV per atom."]}, "run_times": {"this_calculation": ["PBE single point, 16 runs (12 atoms): from 8 s to 48 s (both of those: 196 k-points, spin-polarised, light settings) on 4 vCPUs, summing to 6.5 min.", "PBE single point, 3 runs (spin-polarised, light settings): from 14 s to 22 s (both of those: 24 atoms, 96 k-points) on 16 vCPUs, summing to 53 s.", "PBE relaxation (12 atoms, 245 k-points, 7 steps): 25 s on 4 vCPUs (AMD EPYC).", "PBE relaxation (12 atoms, 600 k-points, 5 steps): 15 s on 16 vCPUs (Intel Xeon).", "PBE single point with band energies (12 atoms, 320 k-points, bands at 112 k-points): 14 s on 4 vCPUs (AMD EPYC).", "Together these used 47 vCPU-minutes."]}}